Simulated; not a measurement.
{"formula": "KFe2S3", "space_group": "Cmcm", "property": "Bader charges", "method": {"name": "r²SCAN, with Bader's analysis of the density", "program": "our DFT code", "known_error": "In our tests on over 100 crystals, our DFT code's and VASP's mean charges of an element differed by 0.01 e in the median, and by about 0.3 e at most, in perchlorates, where our DFT code's match a calculation with all the electrons."}, "notes": ["A Bader charge is not an oxidation state: in a salt it's usually smaller, and in an alloy it also counts how the atoms share the space.", "Our own script averages the atoms' charges, and gives any maximum of the density on a bond between two like atoms of a non-metal or metalloid to those atoms.", "The remaining notes are on the crystal's structure and ground state.", "r²SCAN can choose the wrong magnetic order, or give one to a crystal that really has none."], "caution": "The crystal's structure or ground state is in some doubt; see the notes after the results.", "structure": {"cell": {"a": 9.016, "b": 11.21, "c": 5.464}, "sites": [["K", "4c", 0, 0.1709, 0.25], ["Fe", "8e", 0.352, 0, 0], ["S", "4c", 0, 0.6157, 0.25], ["S", "8g", 0.2199, 0.8877, 0.25]], "relaxed_in": "r²SCAN", "starting_structure": "a measured one from the Crystallography Open Database"}, "values": {"mean_charges_e": {"K": 0.87, "Fe": 0.99, "S": -0.95}, "mean_basin_volumes_Å3": {"K": 22.5, "Fe": 11.7, "S": 30.7}}, "ground_state": {"method": "r²SCAN", "program": "our DFT code", "energy_above_hull_meV_per_atom": 0, "magnetic_order": "antiferromagnetic"}, "notes_on_the_results": {"notes": ["The remaining notes are on the crystal's structure and ground state.", "Without a U, the gap in r²SCAN of a compound with moments on an open d shell can be several times too narrow."]}, "run_times": {"this_property": ["Our DFT code, r²SCAN single point with Bader charges (24 atoms, 64 k-points, spin-polarised): 41 s on 16 vCPUs (AMD EPYC)."]}}